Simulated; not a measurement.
{"formula": "Ba2InGa4Sn3", "space_group": "P-4m2", "property": "electric field gradients and quadrupole couplings", "method": {"name": "r²SCAN", "program": "dft", "known_error": "In our tests on 74 crystals, 83 quadrupole couplings of various elements lay typically 10% from the measured ones, and within 25% four times in five, though small ones can be far off."}, "notes": ["The gradients are for atoms at rest. Vzz is the tensor's principal value of largest size. A coupling is the size of eQVzz/h, for the isotope's tabulated quadrupole moment Q (Stone, IAEA, INDC(NDS)-0833, 2021). A site's number counts its element's sites in the structure's order.", "Spin–orbit coupling is left out, which can move the gradients at and beside In and Sn. In our tests it moved some heavy elements' by next to nothing, and Bi's in Bi₂Se₃ by over half.", "The remaining notes are on the crystal's structure and ground state.", "r²SCAN puts grey tin, the reference for Sn, about 0.1 eV per atom too far below white tin, the metal (against the real difference in Mehl et al., arXiv:2010.07168). So a metal's formation energy can be about 0.1 eV too high for each Sn atom, as our fit to measured intermetallics also finds, with a wide scatter. That changes its energy above the hull only where elemental Sn is a competing phase."], "caution": "Some of these results are doubtful; see the notes after them.", "structure": {"cell": {"a": 5.047, "c": 10.648}, "sites": [["Ba", "2g", 0, 0.5, 0.2561], ["In", "1a", 0, 0, 0], ["Ga", "1c", 0.5, 0.5, 0.5], ["Ga", "1d", 0, 0, 0.5], ["Ga", "2g", 0, 0.5, 0.876], ["Sn", "1b", 0.5, 0.5, 0], ["Sn", "2g", 0, 0.5, 0.6203]], "relaxed_in": "r²SCAN", "starting_structure": "a calculated one from the Alexandria database"}, "values": {"sites": {"Ba": {"Vzz_1e21_V_per_m2": 0.66, "asymmetry": 0.05, "isotope": "137Ba", "quadrupole_coupling_size_MHz": 3.75, "highest_NQR_line_MHz": 1.87}, "In": {"Vzz_1e21_V_per_m2": -8.65, "asymmetry": 0.0, "isotope": "115In", "quadrupole_coupling_size_MHz": 161, "highest_NQR_line_MHz": 26.9}, "Ga1": {"Vzz_1e21_V_per_m2": -3.74, "asymmetry": 0.0, "Vzz_axis": "along c", "isotope": "69Ga", "quadrupole_coupling_size_MHz": 15.5, "highest_NQR_line_MHz": 7.73}, "Ga2": {"Vzz_1e21_V_per_m2": -3.59, "asymmetry": 0.0, "Vzz_axis": "along c", "isotope": "69Ga", "quadrupole_coupling_size_MHz": 14.9, "highest_NQR_line_MHz": 7.43}, "Ga3": {"Vzz_1e21_V_per_m2": 2.36, "asymmetry": 0.15, "Vzz_axis": "at right angles to c", "isotope": "69Ga", "quadrupole_coupling_size_MHz": 9.74, "highest_NQR_line_MHz": 4.89}, "Sn1": {"Vzz_1e21_V_per_m2": -17.8, "asymmetry": 0.0}, "Sn2": {"Vzz_1e21_V_per_m2": -2.32, "asymmetry": 0.13}}}, "ground_state": {"method": "r²SCAN", "program": "dft", "energy_above_hull_meV_per_atom": 31, "magnetic_order": "none"}, "notes_on_the_results": {"notes": ["By Löwdin's projections, Ga1's p orbital along the axis of Vzz holds 0.75 electrons, and the two across it 0.62 each on average; Ga2's p orbital along the axis of Vzz holds 0.75 electrons, and the two across it 0.62 each on average; Ga3's p orbital along the axis of Vzz holds 0.69 electrons, and the two across it 0.75 each on average. These counts move charge from anions to cations, so they compare only between sites with like neighbours, and to about 0.03 electron. In our tests an imbalance of under 0.2 electron followed the gradient poorly.", "At Ba, In, Sn1 and Sn2, a coarser mesh of k-points may change the gradient by up to a quarter, or by 0.04 × 10²¹ V/m² where it is small."]}, "run_times": {"this_property": ["r²SCAN single point with electric field gradients (10 atoms, 1,440 k-points): 29 s on 16 vCPUs (AMD EPYC).", "r²SCAN single point with electric field gradients (10 atoms, 648 k-points): 53 s on 4 vCPUs (AMD EPYC).", "r²SCAN single point (10 atoms, 384 k-points): 52 s on 4 vCPUs (AMD EPYC).", "Together these used 15 vCPU-minutes."]}}